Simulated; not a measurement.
{"formula": "CsNbO(SO4)2", "space_group": "Pnma", "property": "electric field gradients and quadrupole couplings", "method": {"name": "r²SCAN", "program": "dft", "known_error": "In our tests on 74 crystals, 83 quadrupole couplings of various elements lay typically 10% from the measured ones, and within 25% four times in five, though small ones can be far off."}, "notes": ["The gradients are for atoms at rest. Vzz is the tensor's principal value of largest size. A coupling is the size of eQVzz/h, for the isotope's tabulated quadrupole moment Q (Stone, IAEA, INDC(NDS)-0833, 2021). A site's number counts its element's sites in the structure's order.", "The remaining notes are on the crystal's structure and ground state.", "In a wide-gap oxide of Ti, V, Nb, Ta, Mo or W, the gap in r²SCAN is typically 0 to 15% below the measured edge of absorption, by our tests."], "caution": "Some of these results are doubtful; see the notes after them.", "values": {"sites": {"Cs": {"Vzz_1e21_V_per_m2": 7.32, "asymmetry": 0.04, "isotope": "133Cs", "quadrupole_coupling_size_MHz": 0.607, "highest_NQR_line_MHz": 0.13}, "Nb": {"Vzz_1e21_V_per_m2": -4.89, "asymmetry": 0.8, "Vzz_axis": "towards a neighbouring O", "isotope": "93Nb", "quadrupole_coupling_size_MHz": 37.8, "highest_NQR_line_MHz": 5.96}, "S1": {"Vzz_1e21_V_per_m2": -6.41, "asymmetry": 0.53, "isotope": "33S", "quadrupole_coupling_size_MHz": 10.8, "highest_NQR_line_MHz": 5.62}, "S2": {"Vzz_1e21_V_per_m2": -4.27, "asymmetry": 0.59, "isotope": "33S", "quadrupole_coupling_size_MHz": 7.17, "highest_NQR_line_MHz": 3.79}, "O1": {"Vzz_1e21_V_per_m2": 12.8, "asymmetry": 0.13, "isotope": "17O", "quadrupole_coupling_size_MHz": 7.92, "highest_NQR_line_MHz": 2.37}, "O2": {"Vzz_1e21_V_per_m2": 12.5, "asymmetry": 0.02, "isotope": "17O", "quadrupole_coupling_size_MHz": 7.71, "highest_NQR_line_MHz": 2.31}, "O3": {"Vzz_1e21_V_per_m2": 13.5, "asymmetry": 0.09, "isotope": "17O", "quadrupole_coupling_size_MHz": 8.38, "highest_NQR_line_MHz": 2.51}, "O4": {"Vzz_1e21_V_per_m2": -5.63, "asymmetry": 0.0, "isotope": "17O", "quadrupole_coupling_size_MHz": 3.49, "highest_NQR_line_MHz": 1.05}, "O5": {"Vzz_1e21_V_per_m2": 12.8, "asymmetry": 0.06, "isotope": "17O", "quadrupole_coupling_size_MHz": 7.92, "highest_NQR_line_MHz": 2.37}, "O6": {"Vzz_1e21_V_per_m2": 14.3, "asymmetry": 0.15, "isotope": "17O", "quadrupole_coupling_size_MHz": 8.84, "highest_NQR_line_MHz": 2.64}, "O7": {"Vzz_1e21_V_per_m2": 14.6, "asymmetry": 0.1, "isotope": "17O", "quadrupole_coupling_size_MHz": 9.06, "highest_NQR_line_MHz": 2.71}}}, "structure": {"cell": {"a": 17.823, "b": 5.216, "c": 8.932}, "sites": [["Cs", "4c", 0.072, 0.25, 0.1535], ["Nb", "4c", 0.3151, 0.25, 0.0597], ["S", "4c", 0.0682, 0.25, 0.6267], ["S", "4c", 0.2979, 0.25, 0.4539], ["O", "4c", 0.0153, 0.25, 0.7485], ["O", "4c", 0.0394, 0.25, 0.477], ["O", "4c", 0.2649, 0.25, 0.3041], ["O", "4c", 0.3471, 0.25, 0.8809], ["O", "4c", 0.3785, 0.25, 0.4598], ["O", "8d", 0.1211, 0.0227, 0.6496], ["O", "8d", 0.2311, 0.5198, 0.0384]], "relaxed_in": "r²SCAN", "starting_structure": "a calculated one from the Materials Project"}, "ground_state": {"method": "r²SCAN", "program": "dft", "energy_above_hull_meV_per_atom": 0, "magnetic_order": "none"}, "notes_on_the_results": {"notes": ["By Löwdin's projections, Nb's d orbitals hold 3.01 electrons, and dxy + dx²−y² − (dxz + dyz)/2 − dz² is −0.34, with z along the axis of Vzz. These counts move charge from anions to cations, so they compare only between sites with like neighbours, and to about 0.03 electron. A positive imbalance makes Vzz more positive, but uneven p orbitals, which aren't counted, often outweigh it.", "Where the asymmetry is near 1, Vzz's sign and axis say little."]}, "run_times": {"this_property": ["r²SCAN single point with electric field gradients (52 atoms, 60 k-points): 21 s on 16 vCPUs (AMD EPYC).", "r²SCAN single point (52 atoms, 60 k-points): 49 s on 16 vCPUs (AMD EPYC).", "Together these used 19 vCPU-minutes."]}}